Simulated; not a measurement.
{"formula": "Cs", "space_group": "Fm-3m", "property": "surface energy and work function", "of": {"face": "(1 0 0)", "termination": "Cs, with Cs at 3.96 Å beneath it as cut"}, "method": {"name": "r²SCAN on a slab", "program": "dft", "known_error": "In our r²SCAN tests, work functions were 0.2 eV too low on average and up to 0.7 (37 faces of 16 crystals), and five elements' mean surface energies within 21% of measurement; compounds' are untested."}, "notes": ["The surface stress is rough: in our test on one face of a metal, it went from 0.8 to 1.9 N/m with the mesh and the thickness.", "The cut breaks 12.7 Cs–Cs (5.60 Å) bonds per nm², for the two new faces together.", "The slab is bare and stoichiometric. A learned potential (PET-OMat) chose its cut and starting positions, from which r²SCAN relaxed it. A reconstruction may have been missed, and no other thickness was tried."], "caution": "Some of these results are doubtful; see the notes after them.", "structure": {"cell": {"a": 7.926}, "sites": [["Cs", "4a", 0, 0, 0]], "relaxed_in": "r²SCAN", "starting_structure": "a calculated one from the Materials Project", "slab": {"atoms": 4, "thickness_A": 15.9, "surface_cell": {"a": 5.6, "b": 5.6, "gamma": 90.0}}}, "values": {"surface_energy_J_per_m2": 0.071, "work_function_eV": 1.97, "tensile_surface_stress_averaged_over_directions_N_per_m": 0.1, "outer_atoms_move_out_from_slab_middle_A": {"Cs": 0.01}}, "measured": ["Measured on Cs (Im-3m): work function 1.9 eV (value at 0 K).", "Measured on Cs (Im-3m): work function 2.1 eV (approximate).", "Measured on Cs (Im-3m): work function 1.9 eV (approximate value)."], "ground_state": {"method": "r²SCAN", "program": "dft", "energy_above_hull_meV_per_atom": 0, "magnetic_order": "none"}, "notes_on_the_results": {"notes": ["Those differ slightly, which adds to the error of any difference between the runs, and can by itself fail a check.", "The surface energy is so low that long-range dispersion forces, which r²SCAN lacks, may add much to it.", "The atoms of so soft a crystal can stay where the learned potential left them, with forces under the limit, so the outer atoms' moves are unsure.", "Another cut of this face gives 0.096 J/m²."]}, "run_times": {"this_property": ["The learned potential PET-OMat, first guess at the structure, which DFT may not use (1 atom): 8 s on 4 vCPUs (AMD EPYC).", "The learned potential PET-OMat, screening and relaxations of candidate slabs, 3 runs (at most 112 atoms): from 12 s (1 face) to 30 s (7 faces) on 16 vCPUs (AMD EPYC), summing to 60 s.", "r²SCAN relaxation in a fixed cell, 2 runs (49 k-points, cell with vacuum): 9 s (3 atoms, 2 steps) and 17 s (4 atoms, 4 steps) on 4 vCPUs (AMD EPYC).", "r²SCAN relaxation in a fixed cell, 4 runs (cell with vacuum): from 14 s (6 atoms, 35 k-points, 5 steps) to 32 s (12 atoms, 21 k-points, 5 steps) on 16 vCPUs (AMD EPYC), summing to 96 s.", "r²SCAN single point (3 atoms, 100 k-points, cell with vacuum): 6 s on 4 vCPUs (AMD EPYC).", "r²SCAN single point, 9 runs: from 14 s (1 atom, 1,500 k-points) to 39 s (8 atoms, 50 k-points, cell with vacuum) on 4 vCPUs (AMD EPYC), summing to 4.0 min.", "r²SCAN single point, 2 runs (cell with vacuum): 12 s (6 atoms, 60 k-points) and 27 s (12 atoms, 40 k-points) on 16 vCPUs (AMD EPYC).", "Together these used 71 vCPU-minutes.", "These runs were for 6 cuts of its faces together."]}}